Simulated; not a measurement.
{"formula": "TiO2", "space_group": "C2/m", "property": "Seebeck coefficient against doping and temperature", "of": {"carriers": "electrons"}, "method": {"name": "Boltzmann equation at a constant relaxation time, on r²SCAN's bands with spin–orbit coupling", "program": "The DFT code and BoltzTraP2 26.3.1"}, "notes": ["BoltzTraP2 interpolated the bands from 248 k-points that symmetry leaves distinct, and misses further points near the edges by about 1 meV.", "Each mass is that of one parabolic band with as many electrons and the same conductivity or Seebeck coefficient.", "The values without an axis are for grains of all orientations side by side. In so low a symmetry the axes are the conductivity's principal ones, which are found anew at each doping and temperature.", "While one sign of carrier conducts, the coefficient depends on how the relaxation time changes with energy, and not on its length. The second set of values has scattering in proportion to the density of states, which in doped crystals missed measurements by more, nearly always falling short, and sometimes had the wrong sign.", "Doping only moves the Fermi level in the static crystal's bands, which is crude at 10²¹ per cm³. Phonon drag and polarons are left out, and whether the crystal can be so doped or so heated isn't calculated.", "The remaining notes are on the crystal's structure and ground state.", "In a wide-gap oxide of Ti, V, Nb, Ta, Mo or W, the gap in r²SCAN is typically 0 to 15% below the measured edge of absorption, by our tests."], "caution": "Some of these results are doubtful; see the notes after them.", "structure": {"cell": {"a": 12.187, "b": 3.733, "c": 6.561, "beta": 107.01}, "sites": [["Ti", "4i", 0.1007, 0, 0.2097], ["Ti", "4i", 0.1944, 0, 0.7827], ["O", "4i", 0.0583, 0, 0.8705], ["O", "4i", 0.133, 0, 0.5036], ["O", "4i", 0.264, 0, 0.1531], ["O", "4i", 0.3615, 0, 0.7942]], "relaxed_in": "r²SCAN", "starting_structure": "a calculated one from the Materials Project"}, "values": {"net_doping_per_cm3": [1e+18, 1e+19, 1e+20, 1e+21], "seebeck_coefficient_microvolt_per_K": {"300 K": [-632, -434, -242, -88], "600 K": [-727, -529, -332, -152], "900 K": [-781, -583, -385, -196]}, "seebeck_coefficient_with_scattering_by_density_of_states_microvolt_per_K": {"300 K": [-575, -378, -189, -52], "600 K": [-666, -468, -272, -95], "900 K": [-718, -520, -323, -133]}, "seebeck_coefficient_by_axis_microvolt_per_K": {"best conducting": {"300 K": [-635, -437, -245, -93], "600 K": [-729, -530, -334, -151], "900 K": [-779, -581, -383, -192]}, "second": {"300 K": [-622, -424, -231, -80], "600 K": [-720, -522, -327, -156], "900 K": [-784, -586, -389, -203]}, "third": {"300 K": [-636, -438, -244, -73], "600 K": [-729, -531, -334, -151], "900 K": [-786, -588, -390, -203]}}, "conductivity_over_relaxation_time_1e18_per_ohm_m_s": {"300 K": [0.012, 0.12, 1.2, 11], "600 K": [0.011, 0.11, 1.1, 9.5], "900 K": [0.0085, 0.084, 0.84, 7.6]}, "conductivity_over_relaxation_time_by_axis_1e18_per_ohm_m_s": {"best conducting": {"300 K": [0.025, 0.25, 2.5, 23], "600 K": [0.022, 0.22, 2.2, 20], "900 K": [0.018, 0.18, 1.8, 16]}, "second": {"300 K": [0.0086, 0.086, 0.83, 6.6], "600 K": [0.0068, 0.067, 0.66, 5.9], "900 K": [0.0053, 0.053, 0.52, 4.8]}, "third": {"300 K": [0.0033, 0.033, 0.33, 2.7], "600 K": [0.0029, 0.029, 0.28, 2.4], "900 K": [0.0023, 0.023, 0.23, 2.0]}}, "fermi_level_above_the_conduction_band_bottom_eV": {"300 K": [-0.13, -0.07, 0.0, 0.11], "600 K": [-0.31, -0.19, -0.07, 0.08], "900 K": [-0.53, -0.35, -0.17, 0.03]}, "conductivity_mass_in_electron_masses": {"300 K": [2.3, 2.3, 2.3, 2.6], "600 K": [2.6, 2.6, 2.7, 3.0], "900 K": [3.3, 3.3, 3.4, 3.7]}, "seebeck_mass_in_electron_masses": {"300 K": [2.9, 2.9, 2.9, 3.1], "600 K": [3.0, 3.1, 3.1, 3.1], "900 K": [3.1, 3.1, 3.1, 3.1]}, "highest_power_factor_over_relaxation_time_1e10_W_per_m_K2_s": {"300 K": 9.2, "600 K": 22, "900 K": 29}, "doping_at_that_power_factor_per_cm3": {"300 K": 4e+20, "600 K": 1e+21, "900 K": 1e+21}, "seebeck_coefficient_at_that_power_factor_microvolt_per_K": {"300 K": -136, "600 K": -155, "900 K": -196}, "gap_of_these_bands_eV": 3.2}, "ground_state": {"method": "r²SCAN", "program": "dft", "energy_above_hull_meV_per_atom": 0, "magnetic_order": "none"}, "notes_on_the_results": {"notes": ["The bands have a gap of 3.20 eV, against a gap of 3.20 eV without spin–orbit coupling.", "Within 0.3 eV of their bottom, the conduction bands have minima at Γ (one valley), at a point near k = (1, 0.41, 0) (2 valleys, 0.19 eV higher) and at the zone-boundary point k = (1, 0, 0) (one valley, 0.20 eV higher). Here k is in the reciprocal axes of the conventional cell. Valleys with a barrier of under 15 meV between them count as one.", "The highest power factor is sought among the dopings of 10¹⁷ to 10²¹ per cm³ that give the coefficient the carriers' own sign, and leave the Fermi level within 0.5 eV of the gap. At 900 K it is still rising at one of those limits."], "on_the_method": {"known_error": "In our only tests with gaps over 1 eV in r²SCAN, on three oxides and TiCoSb, whose gaps reach 2.2 eV, it fell short of all 14 measured coefficients, typically by a third."}}, "run_times": {"this_property": ["r²SCAN+SOC single point with band energies, 2 runs (12 atoms, 72 k-points): 15 s (bands at 86 k-points) and 22 s (bands at 202 k-points) on 16 vCPUs (AMD EPYC).", "BoltzTraP2, band interpolation and Boltzmann transport (12 atoms, 14 bands, 248 irreducible k-points): 5 s on 4 vCPUs (AMD EPYC).", "BoltzTraP2, band interpolation and search for valleys (12 atoms, 14 bands, 248 irreducible k-points): 2 s on 4 vCPUs (AMD EPYC).", "Together these used 10 vCPU-minutes."]}}